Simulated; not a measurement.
{"formula": "Ca3Mg2In2", "space_group": "Immm", "property": "relaxed structure and formation energy", "method": {"name": "r²SCAN", "program": "dft", "known_error": "On alloys and other crystals with few anions or none in our tests, it missed measured formation enthalpies by 0.05 eV per atom and volumes by 1.5% on average. Its competing phases and elements may have used any of our builds. Put on one zero, their energies agreed within 0.13 meV per atom in nine of ten, but about one magnetic run in fifty ended in another state."}, "notes": ["A learned potential took the relaxation's first steps, and DFT finished it. No distortion of lower symmetry was looked for, except any that an order of spins or orbitals brings, so the crystal may be unstable against one.", "The hull is built from a list of measured and predicted phases of these elements, in the same method. Most of those were relaxed by a learned potential and then loosely by DFT, which in a few left the potential's cell as it was.", "The states at the Fermi level are averaged over about 0.1 eV.", "A label such as Ca1 counts that element's sites, in the structure's order.", "The formation energy is relative to fcc Ca, hcp Mg and tetragonal In.", "Our list of phases has no other structure of this formula, so none was compared."], "values": {"formation_energy_eV_per_atom": -0.355, "energy_above_hull_meV_per_atom": 43, "cohesive_energy_eV_per_atom": 2.42, "band_gap_eV": 0.0, "states_at_fermi_level_per_eV_per_atom": 0.41, "unenhanced_sommerfeld_coefficient_mJ_per_K2_per_mol_of_atoms": 0.96, "density_g_per_cm3": 3.26, "volume_Å3_per_atom": 29.02, "magnetic_order": "none", "dimensions_of_bonding": 3, "is_polar": false, "nearest_neighbours_Å": {"Mg–Mg": 2.94, "Mg–In": 2.96, "Ca–Mg": 3.34}, "neighbours": {"Ca1": "8 Mg at 3.48 Å, 4 In at 3.56 Å and 2 Ca at 3.80 Å", "Ca2": "2 Mg at 3.34 Å, 5 In (4 at 3.37 and 1 at 3.39 Å) and 6 Ca (2 at 3.80 and 4 at 3.84 Å)", "Mg": "1 Mg at 2.94 Å, 2 In at 2.96 Å and 6 Ca (2 at 3.34 and 4 at 3.48 Å)", "In": "2 Mg at 2.96 Å (117° apart) and 7 Ca (4 at 3.37, 1 at 3.39 and 2 at 3.56 Å)"}, "shortest_distances_of_other_pairs_Å": {"In–In": 3.8}, "lowest_mixture_of_other_formulas": [{"formula": "Ca2Mg3In", "space_group": "P6_3/mmc", "share_of_atoms": 0.571, "formation_energy_eV_per_atom": -0.287, "structure_is_from": "our own calculations"}, {"formula": "CaIn", "space_group": "I4/mmm", "share_of_atoms": 0.286, "formation_energy_eV_per_atom": -0.586, "structure_is_from": "the Materials Project"}, {"formula": "Ca2In", "space_group": "Pnma", "share_of_atoms": 0.143, "formation_energy_eV_per_atom": -0.468, "structure_is_from": "the Materials Project"}], "energy_above_that_mixture_meV_per_atom": 43}, "structure": {"cell": {"a": 3.795, "b": 5.043, "c": 21.227}, "sites": [["Ca", "2a", 0, 0, 0], ["Ca", "4j", 0.5, 0, 0.3017], ["Mg", "4i", 0, 0, 0.4309], ["In", "4j", 0.5, 0, 0.1421]], "relaxed_in": "r²SCAN", "before_relaxation": {"source": "a calculated one from the Alexandria database", "space_group": "Immm", "cell": {"a": 3.749, "b": 5.096, "c": 21.338}, "sites": [["Ca", "2a", 0, 0, 0], ["Ca", "4j", 0.5, 0, 0.3008], ["Mg", "4i", 0, 0, 0.4313], ["In", "4j", 0.5, 0, 0.1419]]}}, "notes_on_the_results": {"notes": ["No moments survive from a start with parallel spins."]}, "run_times": {"relaxation_and_ground_state": ["The learned potential PET-MAD, first guess at the structure, which DFT may not use (7 atoms): 12 s on 4 vCPUs (AMD EPYC).", "r²SCAN single point, 4 runs (7 atoms): from 9 s (160 k-points, light settings) to 17 s (480 k-points) on 4 vCPUs (AMD EPYC), summing to 56 s.", "r²SCAN relaxation, 2 runs (7 atoms): 9 s (200 k-points, 5 steps) and 15 s (480 k-points, 4 steps) on 16 vCPUs (AMD EPYC).", "r²SCAN single point with band energies (7 atoms, 336 k-points, bands at 229 k-points): 9 s on 16 vCPUs (AMD EPYC).", "Together these used 13 vCPU-minutes."]}}